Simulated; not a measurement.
{"formula": "Cd2ZnS3", "space_group": "Imm2", "property": "quasiparticle band gap", "method": {"name": "G₀W₀ from r²SCAN, without phonons or spin–orbit coupling, but for the values that name the coupling", "program": "dft", "known_error": "In our tests on 44 semiconductors without heavy atoms, none an oxide, G₀W₀ from r²SCAN missed the measured band gap by 0.15 eV on average, and was more often too wide."}, "notes": ["For the gap with spin–orbit coupling, each band edge is moved as the coupling moves it in r²SCAN.", "The DFT code gives the quasiparticle levels, and our own scripts extrapolate them in plane waves and k-points and interpolate them onto a denser mesh of k-points."], "structure": {"cell": {"a": 4.013, "b": 12.119, "c": 5.743}, "sites": [["Cd", "4d", 0, 0.3368, 0], ["Zn", "2a", 0, 0, 0.0013], ["S", "2b", 0, 0.5, 0.7219], ["S", "4d", 0, 0.1578, 0.7689]], "relaxed_in": "r²SCAN", "starting_structure": "a calculated one from the Alexandria database"}, "values": {"band_gap_eV": 2.58, "gap_type": "direct", "valence_top_at": "Γ", "conduction_bottom_at": "Γ", "least_direct_gap_eV": 2.58, "numerical_error_eV": 0.06, "quasiparticle_weight_at_valence_top": 0.77, "quasiparticle_weight_at_conduction_bottom": 0.81, "gap_between_the_same_states_in_r²SCAN_eV": 1.77, "gap_between_the_same_states_with_bare_exchange_eV": 8.2, "band_gap_with_spin_orbit_eV": 2.57, "least_direct_gap_with_spin_orbit_eV": 2.57}, "ground_state": {"method": "r²SCAN", "program": "dft", "energy_above_hull_meV_per_atom": 12, "band_gap_eV": 1.77, "magnetic_order": "none"}, "notes_on_the_results": {"notes": ["On 128 k-points, with the screening and the empty bands cut off at 100 eV, G₀W₀'s gap is an unconverged 2.45 eV. Extrapolating the mesh, from 48 and 128 points, changes that by 0.00 eV. Extrapolating the basis, by runs with harder PAW files and cutoffs of up to 260 eV on a coarser mesh, and by a remainder that is fitted to higher cutoffs in small cells, changes it by +0.13 eV. The numerical error is about ±0.06 eV, mostly from the basis.", "Spin–orbit coupling changes r²SCAN's gap by under 0.02 eV."]}, "run_times": {"this_property": ["G₀W₀@r²SCAN quasiparticle energies with their ground state, 2 runs (6 atoms, 352 bands, 100 eV screening cutoff): 15 s (16 k-points) and 37 s (48 k-points) on 4 vCPUs (AMD EPYC).", "G₀W₀@r²SCAN quasiparticle energies with their ground state (6 atoms, 128 k-points, 352 bands, 100 eV screening cutoff): 33 s on 16 vCPUs (AMD EPYC).", "G₀W₀@r²SCAN quasiparticle energies with their ground state, 4 runs (6 atoms, 2×2×2 k-mesh): from 6 s (352 bands, 100 eV screening cutoff) to 37 s (1,369 bands, 260 eV screening cutoff) on 4 vCPUs (AMD EPYC), summing to 66 s.", "r²SCAN single point with band energies (6 atoms, 64 k-points, bands at 29 k-points): 8 s on 4 vCPUs (AMD EPYC).", "r²SCAN+SOC single point with band energies (6 atoms, 64 k-points, with a search for the band edges over many further k-points): 18 s on 4 vCPUs (AMD EPYC 9R45).", "Together these used 18 vCPU-minutes."]}}